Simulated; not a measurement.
{"formula": "Sb2Te3", "space_group": "R-3m", "property": "Bader charges", "method": {"name": "r²SCAN+rVV10, with Bader's analysis of the density", "program": "our DFT code", "known_error": "In our tests on over 100 crystals, our DFT code's and VASP's mean charges of an element differed by 0.01 e in the median, and by about 0.3 e at most, in perchlorates, where our DFT code's match a calculation with all the electrons."}, "notes": ["Sites are numbered by element in the order of the structure's list, and are given only where an element's atoms differ by 0.05 e or more.", "A Bader charge is not an oxidation state: in a salt it's usually smaller, and in an alloy it also counts how the atoms share the space.", "Our own script averages the atoms' charges, and gives any maximum of the density on a bond between two like atoms of a non-metal or metalloid to those atoms.", "The values leave out spin–orbit coupling.", "The remaining notes are on the crystal's structure and ground state.", "The ground state's two gaps alone don't show whether spin–orbit coupling has inverted the bands.", "Without spin–orbit coupling, a narrow gap in r²SCAN+rVV10 of a compound of Sb, Te, Hg or Tl can be too wide as well as too narrow.", "With spin–orbit coupling a gap in r²SCAN+rVV10 is usually too narrow, unless the bands are inverted, so it needn't be nearer the real one than the gap without."], "caution": "The crystal's structure or ground state is in some doubt; see the notes after the results.", "structure": {"cell": {"a": 4.284, "c": 31}, "sites": [["Sb", "6c", 0, 0, 0.3971], ["Te", "3a", 0, 0, 0], ["Te", "6c", 0, 0, 0.2148]], "relaxed_in": "r²SCAN+rVV10", "starting_structure": "a measured one from the Crystallography Open Database"}, "values": {"mean_charges_e": {"Sb": 0.6, "Te": -0.4}, "charges_of_unlike_sites_e": {"Te1": -0.5, "Te2": -0.35}, "mean_basin_volumes_Å3": {"Sb": 25.7, "Te": 37.6}}, "ground_state": {"method": "r²SCAN+rVV10", "program": "our DFT code", "energy_above_hull_meV_per_atom": 0, "magnetic_order": "none"}, "notes_on_the_results": {"notes": ["The remaining notes are on the crystal's structure and ground state.", "Learned potentials relaxed some other structures of this formula and put them higher, and DFT didn't calculate them, so one may still be lower."]}, "run_times": {"this_property": ["Our DFT code, r²SCAN+rVV10 single point with Bader charges (5 atoms, 338 k-points): 21 s on 4 vCPUs (AMD EPYC)."]}}